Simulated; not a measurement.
{"material": "β-Al₀.₅In₀.₂₅Ga₁.₂₅O₃/β-Al₀.₇₅Ga₁.₂₅O₃ on β-Al₀.₅In₀.₂₅Ga₁.₂₅O₃(−201)", "family": "junctions of β-Ga₂O₃'s alloys", "design": {"substrate": "beta-Al0.5In0.25Ga1.25O3", "face": "-201", "first": "beta-Al0.5In0.25Ga1.25O3", "second": "beta-Al0.75Ga1.25O3"}, "junction": "β-Al₀.₅In₀.₂₅Ga₁.₂₅O₃/β-Al₀.₇₅Ga₁.₂₅O₃ on β-Al₀.₅In₀.₂₅Ga₁.₂₅O₃(−201)", "structure": "β-gallia", "substrate": "β-Al₀.₅In₀.₂₅Ga₁.₂₅O₃", "face": "(−201)", "method": {"program": "dft", "version": "0.2.0 for most permittivities and relaxations of superlattices", "settings": "PAW at 520 eV. Each layer is relaxed in r²SCAN as a strained bulk crystal. Its band edges are those of a dielectric-dependent hybrid, which is PBE0 with its share of exact exchange set once to the inverse of the layer's electronic permittivity in r²SCAN. r²SCAN adds the shifts from a finer k-mesh and from spin–orbit coupling. The potentials at the atoms of an r²SCAN superlattice line up the two layers, whose middles are held while the interfaces relax, and the barriers are the mean of its two interfaces'."}, "check_against_measurements": {"summary": "The barrier for electrons was compared with 10 measured junctions of β-(Al,Ga)₂O₃ on β-Ga₂O₃ (Bhuiyan et al., 2020, 2021 and 2023; Wakabayashi et al., 2018), each a valence offset from photoemission plus measured gaps, with up to 52% Al, which was rounded to eighths. Its mean error was 0.07 eV in a value and 0.12 eV in a change between two junctions, but nine of the ten come from one laboratory and are uncertain by 0.15 to 0.2 eV, and four are on (100), which isn't offered here since its calculated value depends by up to 0.2 eV on where the alloy's cell is cut. The barrier for holes, on which the type of alignment rests, failed its check, and the face's effect, alloys with In or more Al, other substrates and the gaps are unchecked.", "properties": {"barrier for electrons": {"bar": "met", "least_change_taken_as_resolved": "0.2 eV"}}, "failed": {"barrier for holes": "an error in a change of 0.133 eV, against a bar of 0.06 and 0.125 for predicting no change"}}, "warnings": "An alloy is one small ordered cell, the interfaces are undoped, and the atoms don't vibrate. Whether a layer could be grown, or would relax its strain, separate or take another structure, is untested.", "definitions": "The barrier for electrons is the second layer's conduction edge less the first's, and that for holes is the first's valence edge less the second's. Of the four methods, the last is the result, and the only one that the check against measurements speaks of. The substrate only sets the lattice in the plane. Strain is positive under tension, against a lattice that in an alloy is interpolated linearly between calculated ones.", "barriers_from_the_first_layer_into_the_second_eV": {"r²SCAN": {"electrons": 0.2, "holes": 0.168}, "HSE06": {"electrons": 0.205, "holes": 0.184}, "dielectric-dependent hybrid": {"electrons": 0.243, "holes": 0.248}, "that hybrid with spin–orbit coupling": {"electrons": 0.243, "holes": 0.248}}, "calculated_alignment": "straddling (type I)", "layers": [{"material": "β-Al₀.₅In₀.₂₅Ga₁.₂₅O₃", "is_an_ordered_model_of_an_alloy": true, "strains_along_the_cell_vectors_in_the_plane_percent": [0.0, 0.0], "principal_strains_in_the_plane_percent": [-0.0, -0.0], "strain_along_the_growth_percent": -0.01, "mean_bonds_A": {"In–O": 2.135, "Al–O": 1.958, "Ga–O": 1.999, "Ga–O in tetrahedra": 1.847}, "electronic_permittivity_r2scan": 3.6, "share_of_exact_exchange": 0.278, "orbitals_of_the_edges_r2scan": {"valence": {"O 2p": 0.983, "Ga 3d": 0.009}, "conduction": {"O 2s": 0.294, "O 2p": 0.064, "In 5s": 0.136, "Al 3s": 0.077, "Ga 4s": 0.416, "Ga 4p": 0.008}}, "gap_eV": {"r²SCAN": 3.014, "HSE06": 4.116, "dielectric-dependent hybrid": 5.126, "that hybrid with spin–orbit coupling": 5.127}, "structure_before_relaxing_A": {"symbols": ["O", "O", "O", "O", "O", "O", "O", "O", "O", "O", "O", "O", "In", "Al", "Ga", "Al", "Ga", "Ga", "Ga", "Ga"], "cell": [[14.857613, 0.0, 0.0], [0.0, 3.054, 0.0], [3.433897, 0.0, 4.691582]], "positions": [[3.315523, 0.0, 1.018073], [10.744329, 1.527, 1.018073], [13.161564, 0.0, 1.032148], [5.732758, 1.527, 1.032148], [8.279359, 0.0, 1.243269], [15.708165, 1.527, 1.243269], [10.012151, 0.0, 3.448313], [2.583345, 1.527, 3.448313], [5.129946, 0.0, 3.659434], [12.558752, 1.527, 3.659434], [14.975987, 0.0, 3.673509], [7.547181, 1.527, 3.673509], [5.072192, 0.0, 0.028149], [12.500998, 1.527, 0.028149], [13.219318, 0.0, 4.663433], [5.790512, 1.527, 4.663433], [14.842478, 0.0, 1.806259], [7.413672, 1.527, 1.806259], [3.449032, 0.0, 2.885323], [10.877838, 1.527, 2.885323]]}, "structure_after_relaxing_A": {"symbols": ["O", "O", "O", "O", "O", "O", "O", "O", "O", "O", "O", "O", "In", "Al", "Ga", "Al", "Ga", "Ga", "Ga", "Ga"], "cell": [[14.857613, 0.0, 0.0], [0.0, 3.054, 0.0], [3.473208, 0.0, 4.69106]], "positions": [[3.131126, 0.0, 1.047343], [10.874902, 1.527, 0.965869], [13.163587, 0.0, 0.965325], [5.800075, 1.527, 1.178207], [8.384653, -0.0, 1.258287], [15.668472, 1.527, 1.222326], [10.211701, -0.0, 3.380832], [2.540069, 1.527, 3.489309], [5.026058, 0.0, 3.766872], [12.68661, 1.527, 3.665057], [15.06786, 0.0, 3.666198], [7.377194, 1.527, 3.649636], [5.048023, -0.0, -0.006166], [12.525536, 1.527, -0.015092], [13.348763, -0.0, 4.671065], [5.682063, 1.527, 4.692045], [14.818054, 0.0, 1.795612], [7.495318, 1.527, 1.793555], [3.390771, -0.0, 2.908948], [11.067375, 1.527, 2.815367]]}}, {"material": "β-Al₀.₇₅Ga₁.₂₅O₃", "is_an_ordered_model_of_an_alloy": true, "strains_along_the_cell_vectors_in_the_plane_percent": [2.25, 2.11], "principal_strains_in_the_plane_percent": [2.11, 2.25], "strain_along_the_growth_percent": -1.58, "mean_bonds_A": {"Al–O": 1.959, "Ga–O": 2.01, "Ga–O in tetrahedra": 1.855}, "electronic_permittivity_r2scan": 3.49, "share_of_exact_exchange": 0.287, "orbitals_of_the_edges_r2scan": {"valence": {"O 2p": 0.984, "Ga 3d": 0.01}, "conduction": {"O 2s": 0.304, "O 2p": 0.051, "Al 3s": 0.14, "Ga 4s": 0.497, "Ga 4p": 0.005}}, "gap_eV": {"r²SCAN": 3.382, "HSE06": 4.505, "dielectric-dependent hybrid": 5.618, "that hybrid with spin–orbit coupling": 5.618}, "structure_before_relaxing_A": {"symbols": ["O", "O", "O", "O", "O", "O", "O", "O", "O", "O", "O", "O", "Al", "Al", "Al", "Ga", "Ga", "Ga", "Ga", "Ga"], "cell": [[14.857613, 0.0, 0.0], [0.0, 3.054, 0.0], [3.341792, 0.0, 4.573426]], "positions": [[3.295536, 0.0, 0.992433], [10.724342, 1.527, 0.992433], [13.141301, 0.0, 1.006154], [5.712495, 1.527, 1.006154], [8.254951, 0.0, 1.211958], [15.683757, 1.527, 1.211958], [9.944454, 0.0, 3.361468], [2.515648, 1.527, 3.361468], [5.058104, 0.0, 3.567272], [12.48691, 1.527, 3.567272], [14.903869, 0.0, 3.580993], [7.475063, 1.527, 3.580993], [5.071639, 0.0, 0.027441], [12.500446, 1.527, 0.027441], [13.127766, 0.0, 4.545986], [5.698959, 1.527, 4.545986], [14.807018, 0.0, 1.760769], [7.378211, 1.527, 1.760769], [3.392387, 0.0, 2.812657], [10.821194, 1.527, 2.812657]]}, "structure_after_relaxing_A": {"symbols": ["O", "O", "O", "O", "O", "O", "O", "O", "O", "O", "O", "O", "Al", "Al", "Al", "Ga", "Ga", "Ga", "Ga", "Ga"], "cell": [[14.857613, 0.0, 0.0], [0.0, 3.054, 0.0], [3.464596, 0.0, 4.559967]], "positions": [[3.398204, 0.0, 0.986824], [10.77708, 1.527, 0.975101], [13.136265, 0.0, 0.943026], [5.779131, 1.527, 0.938151], [8.353238, 0.0, 1.161154], [15.697757, 1.527, 1.196844], [10.01684, -0.0, 3.391667], [2.527813, 1.527, 3.394266], [5.126746, -0.0, 3.564794], [12.592934, 1.527, 3.612727], [14.95143, -0.0, 3.59807], [7.610368, 1.527, 3.572968], [5.092832, 0.0, 0.017265], [12.453816, 1.527, 0.018605], [13.27162, -0.0, 4.548311], [5.840522, 1.527, 4.541145], [14.802756, -0.0, 1.729659], [7.457612, 1.527, 1.703774], [3.425166, -0.0, 2.856565], [10.90996, 1.527, 2.848759]]}}], "superlattice": {"thicknesses_A": {"β-Al₀.₅In₀.₂₅Ga₁.₂₅O₃": 14.1, "β-Al₀.₇₅Ga₁.₂₅O₃": 13.7}, "atoms_held": [1, 4, 7, 10, 13, 16, 19, 22, 25, 28, 31, 34, 37, 40, 43, 46, 49, 52, 55, 58, 61, 64, 67, 70, 73, 76, 79, 82, 85, 88, 91, 94, 97, 100, 103, 106, 109, 112, 115, 118], "structure_before_relaxing_A": {"symbols": ["O", "O", "O", "O", "O", "O", "O", "O", "O", "O", "O", "O", "O", "O", "O", "O", "O", "O", "O", "O", "O", "O", "O", "O", "O", "O", "O", "O", "O", "O", "O", "O", "O", "O", "O", "O", "In", "In", "In", "Al", "Al", "Al", "Ga", "Ga", "Ga", "Al", "Al", "Al", "Ga", "Ga", "Ga", "Ga", "Ga", "Ga", "Ga", "Ga", "Ga", "Ga", "Ga", "Ga", "O", "O", "O", "O", "O", "O", "O", "O", "O", "O", "O", "O", "O", "O", "O", "O", "O", "O", "O", "O", "O", "O", "O", "O", "O", "O", "O", "O", "O", "O", "O", "O", "O", "O", "O", "O", "Al", "Al", "Al", "Al", "Al", "Al", "Al", "Al", "Al", "Ga", "Ga", "Ga", "Ga", "Ga", "Ga", "Ga", "Ga", "Ga", "Ga", "Ga", "Ga", "Ga", "Ga", "Ga"], "cell": [[14.857613, 0.0, 0.0], [0.0, 3.054, 0.0], [5.955799, 0.0, 27.753081]], "positions": [[3.131126, 0.0, 1.047343], [6.604334, 0.0, 5.738403], [10.077542, 0.0, 10.429463], [10.874902, 1.527, 0.965869], [14.34811, 1.527, 5.656929], [2.963705, 1.527, 10.347989], [13.163587, 0.0, 0.965325], [1.779182, 0.0, 5.656385], [5.25239, 0.0, 10.347445], [5.800075, 1.527, 1.178207], [9.273283, 1.527, 5.869267], [12.746491, 1.527, 10.560327], [8.384653, 0.0, 1.258287], [11.857861, 0.0, 5.949347], [15.331069, 0.0, 10.640407], [0.810859, 1.527, 1.222326], [4.284067, 1.527, 5.913386], [7.757275, 1.527, 10.604446], [10.211701, 0.0, 3.380832], [13.684909, 0.0, 8.071892], [17.158117, 0.0, 12.762952], [2.540069, 1.527, 3.489309], [6.013277, 1.527, 8.180369], [9.486485, 1.527, 12.871429], [5.026058, 0.0, 3.766872], [8.499266, 0.0, 8.457932], [11.972474, 0.0, 13.148992], [12.68661, 1.527, 3.665057], [16.159818, 1.527, 8.356117], [4.775413, 1.527, 13.047177], [15.06786, 0.0, 3.666198], [3.683455, 0.0, 8.357258], [7.156663, 0.0, 13.048318], [7.377194, 1.527, 3.649636], [10.850402, 1.527, 8.340696], [14.32361, 1.527, 13.031756], [11.003822, 0.0, 27.746915], [8.521231, 0.0, 4.684894], [11.994439, 0.0, 9.375954], [18.481335, 1.527, 27.737989], [1.141131, 1.527, 4.675968], [4.614339, 1.527, 9.367028], [13.348763, 0.0, 4.671065], [16.821971, 0.0, 9.362125], [5.437566, 0.0, 14.053185], [5.682063, 1.527, 4.692045], [9.155271, 1.527, 9.383105], [12.628479, 1.527, 14.074165], [14.818054, 0.0, 1.795612], [3.433649, 0.0, 6.486672], [6.906857, 0.0, 11.177732], [7.495318, 1.527, 1.793555], [10.968526, 1.527, 6.484615], [14.441734, 1.527, 11.175675], [3.390771, 0.0, 2.908948], [6.863979, 0.0, 7.600008], [10.337187, 0.0, 12.291068], [11.067375, 1.527, 2.815367], [14.540583, 1.527, 7.506427], [3.156178, 1.527, 12.197487], [13.817828, 0.0, 15.060004], [17.282424, 0.0, 19.619971], [5.889407, 0.0, 24.179938], [6.339091, 1.527, 15.048281], [9.803687, 1.527, 19.608248], [13.268283, 1.527, 24.168215], [8.698276, 0.0, 15.016206], [12.162872, 0.0, 19.576173], [15.627468, 0.0, 24.13614], [16.198755, 1.527, 15.011331], [4.805738, 1.527, 19.571298], [8.270334, 1.527, 24.131265], [3.915249, 0.0, 15.234334], [7.379845, 0.0, 19.794301], [10.844441, 0.0, 24.354268], [11.259768, 1.527, 15.270024], [14.724364, 1.527, 19.829991], [18.18896, 1.527, 24.389958], [5.578851, 0.0, 17.464847], [9.043447, 0.0, 22.024814], [12.508043, 0.0, 26.584781], [12.947437, 1.527, 17.467446], [16.412033, 1.527, 22.027413], [19.876629, 1.527, 26.58738], [15.54637, 0.0, 17.637974], [19.010966, 0.0, 22.197941], [7.617949, 0.0, 26.757908], [8.154945, 1.527, 17.685907], [11.619541, 1.527, 22.245874], [15.084137, 1.527, 26.805841], [10.513441, 0.0, 17.67125], [13.978037, 0.0, 22.231217], [17.442633, 0.0, 26.791184], [18.029992, 1.527, 17.646148], [6.636975, 1.527, 22.206115], [10.101571, 1.527, 26.766082], [15.512456, 0.0, 14.090445], [4.119439, 0.0, 18.650412], [7.584035, 0.0, 23.210379], [8.015827, 1.527, 14.091785], [11.480423, 1.527, 18.651752], [14.945019, 1.527, 23.211719], [8.833631, 0.0, 18.621491], [12.298227, 0.0, 23.181458], [15.762823, 0.0, 27.741425], [16.260146, 1.527, 18.614325], [19.724742, 1.527, 23.174292], [8.331725, 1.527, 27.734259], [10.364767, 0.0, 15.802839], [13.829363, 0.0, 20.362806], [17.293959, 0.0, 24.922773], [17.877236, 1.527, 15.776954], [6.484219, 1.527, 20.336921], [9.948815, 1.527, 24.896888], [13.84479, 0.0, 16.929745], [17.309386, 0.0, 21.489712], [5.916369, 0.0, 26.049679], [6.471971, 1.527, 16.921939], [9.936567, 1.527, 21.481906], [13.401163, 1.527, 26.041873]]}, "structure_after_relaxing_A": {"symbols": ["O", "O", "O", "O", "O", "O", "O", "O", "O", "O", "O", "O", "O", "O", "O", "O", "O", "O", "O", "O", "O", "O", "O", "O", "O", "O", "O", "O", "O", "O", "O", "O", "O", "O", "O", "O", "In", "In", "In", "Al", "Al", "Al", "Ga", "Ga", "Ga", "Al", "Al", "Al", "Ga", "Ga", "Ga", "Ga", "Ga", "Ga", "Ga", "Ga", "Ga", "Ga", "Ga", "Ga", "O", "O", "O", "O", "O", "O", "O", "O", "O", "O", "O", "O", "O", "O", "O", "O", "O", "O", "O", "O", "O", "O", "O", "O", "O", "O", "O", "O", "O", "O", "O", "O", "O", "O", "O", "O", "Al", "Al", "Al", "Al", "Al", "Al", "Al", "Al", "Al", "Ga", "Ga", "Ga", "Ga", "Ga", "Ga", "Ga", "Ga", "Ga", "Ga", "Ga", "Ga", "Ga", "Ga", "Ga"], "cell": [[14.857613, 0.0, 0.0], [0.0, 3.054, 0.0], [5.955799, 0.0, 27.753081]], "positions": [[3.188401, 0.0, 1.099626], [6.604334, 0.0, 5.738403], [10.089492, 0.0, 10.434824], [10.831254, 1.527, 0.987234], [14.34811, 1.527, 5.656929], [2.944013, 1.527, 10.397453], [13.125258, 0.0, 0.995782], [1.779182, 0.0, 5.656385], [5.263505, -0.0, 10.330617], [5.844219, 1.527, 1.182636], [9.273283, 1.527, 5.869267], [12.778329, 1.527, 10.585428], [8.452755, 0.0, 1.256854], [11.857861, 0.0, 5.949347], [15.321684, -0.0, 10.610168], [0.748339, 1.527, 1.265128], [4.284067, 1.527, 5.913386], [7.766764, 1.527, 10.610504], [10.227535, 0.0, 3.40683], [13.684909, 0.0, 8.071892], [16.920543, -0.0, 12.845893], [2.539943, 1.527, 3.496636], [6.013277, 1.527, 8.180369], [9.501764, 1.527, 12.876194], [5.045164, 0.0, 3.781863], [8.499266, 0.0, 8.457932], [12.052188, -0.0, 13.103011], [12.703442, 1.527, 3.659783], [16.159818, 1.527, 8.356117], [4.652419, 1.527, 13.023602], [15.069372, 0.0, 3.68849], [3.683455, 0.0, 8.357258], [7.107095, -0.0, 13.041173], [7.3937, 1.527, 3.641534], [10.850402, 1.527, 8.340696], [14.49744, 1.527, 13.087], [11.036165, 0.0, 27.75293], [8.521231, 0.0, 4.684894], [12.012273, 0.0, 9.398793], [18.441356, 1.527, 27.782216], [1.141131, 1.527, 4.675968], [4.612898, 1.527, 9.393671], [13.348874, 0.0, 4.69198], [16.821971, 0.0, 9.362125], [5.360431, -0.0, 14.016153], [5.696802, 1.527, 4.706436], [9.155271, 1.527, 9.383105], [12.754926, 1.527, 14.002645], [14.76811, 0.0, 1.843022], [3.433649, 0.0, 6.486672], [6.905712, -0.0, 11.165639], [7.54361, 1.527, 1.783803], [10.968526, 1.527, 6.484615], [14.482085, 1.527, 11.218293], [3.409498, 0.0, 2.957554], [6.863979, 0.0, 7.600008], [10.366241, 0.0, 12.297709], [11.07113, 1.527, 2.8343], [14.540583, 1.527, 7.506427], [2.963344, 1.527, 12.27972], [13.748495, -0.0, 15.009892], [17.282424, 0.0, 19.619971], [5.874398, -0.0, 24.175427], [6.384349, 1.527, 15.033938], [9.803687, 1.527, 19.608248], [13.28188, 1.527, 24.126243], [8.73764, -0.0, 14.988428], [12.162872, 0.0, 19.576173], [15.613842, 0.0, 24.154749], [16.148748, 1.527, 14.989445], [4.805738, 1.527, 19.571298], [8.239579, 1.527, 24.10776], [3.843392, -0.0, 15.235134], [7.379845, 0.0, 19.794301], [10.85126, 0.0, 24.375306], [11.322696, 1.527, 15.233314], [14.724364, 1.527, 19.829991], [18.177138, 1.527, 24.384437], [5.570721, -0.0, 17.449858], [9.043447, 0.0, 22.024814], [12.742326, 0.0, 26.508887], [12.951049, 1.527, 17.465712], [16.412033, 1.527, 22.027413], [19.85521, 1.527, 26.584824], [15.531299, -0.0, 17.618712], [19.010966, 0.0, 22.197941], [7.53613, 0.0, 26.803869], [8.146419, 1.527, 17.687527], [11.619541, 1.527, 22.245874], [15.198211, 1.527, 26.840931], [10.516421, -0.0, 17.651029], [13.978037, 0.0, 22.231217], [17.491695, 0.0, 26.803008], [18.015396, 1.527, 17.646669], [6.636975, 1.527, 22.206115], [9.912917, 1.527, 26.7011], [15.456657, -0.0, 14.073817], [4.119439, 0.0, 18.650412], [7.563104, -0.0, 23.189323], [8.054847, 1.527, 14.051589], [11.480423, 1.527, 18.651752], [14.944143, 1.527, 23.182788], [8.833207, -0.0, 18.60281], [12.298227, 0.0, 23.181458], [15.840817, 0.0, 27.784199], [16.247667, 1.527, 18.600353], [19.724742, 1.527, 23.174292], [8.197887, 1.527, 27.806101], [10.41319, -0.0, 15.761646], [13.829363, 0.0, 20.362806], [17.292668, 0.0, 24.93786], [17.81916, 1.527, 15.777825], [6.484219, 1.527, 20.336921], [9.910312, 1.527, 24.844127], [13.826356, -0.0, 16.884167], [17.309386, 0.0, 21.489712], [5.880055, -0.0, 26.044742], [6.470711, 1.527, 16.906938], [9.936567, 1.527, 21.481906], [13.592178, 1.527, 25.962819]]}}, "run_times": ["r²SCAN relaxation of a strained layer in the DFT code, 2 runs (20 atoms): 22 to 45 s each on 16 vCPUs (AMD EPYC).", "r²SCAN bands and permittivity of a strained layer in the DFT code, 2 runs (20 atoms): 126 to 155 s each on 16 vCPUs (AMD EPYC).", "r²SCAN, HSE06, dielectric-dependent hybrid and spin–orbit levels of a strained layer in the DFT code, 2 runs (20 atoms): 46 to 79 s each on 16 vCPUs (AMD EPYC).", "r²SCAN relaxation of the superlattice (120 atoms): 240 s on 16 vCPUs (AMD EPYC)."]}